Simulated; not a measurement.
{"material": "amorphous SiO₂/largely crystalline HfO₂ with an oxide layer of 75% Pm and 25% Eu", "family": "dipole layers between amorphous silica and largely crystalline hafnia", "design": {"dopant": "Eu", "codopant": "Pm", "share": 75}, "added_cations_1e14_per_cm2": {"Eu": 1.81, "Pm": 5.44}, "method": "Learned potentials made this structure. NEP89 quenched the two films, and PET-MAD relaxed them, and then, with every mass set to 25 u, melted the middle of the stack at 5000 K, held it at 3200 K for 4.5 ps, cooled it to 1400 K in 9 ps and then to 100 K, and relaxed it. r²SCAN in VASP at 420 eV (PAW, Γ point, dipole correction) then relaxed it for up to 12 steps, towards 0.12 eV/Å. Atoms tagged 0 stayed where the potentials put them, and those tagged 2 moved as one body. A threshold shift is the vacuum step of a blank, which is the same stack with a layer of HfO₂, less this stack's. The learned potential is poor for open 4f shells, so it melted Y in place of Eu, and only the DFT relaxation tells the two apart. There Eu is trivalent, with its 4f electrons held in the core, so their levels are left out of the gap. The learned potential is poor for open 4f shells, so it melted La in place of Pm, and only the DFT relaxation tells the two apart. There Pm is trivalent, with its 4f electrons held in the core, so their levels are left out of the gap. Our DFT code has no PAW file of Eu, Gd or Yb with 4f in the core, so VASP calculated these cells. The undoped ones are our DFT code's.", "check_against_measurements": "This method missed its check: for six elements, differences between mean shifts were 0.32 V off, where 0.25 was allowed and predicting no change gives 0.44. That supports a large change's direction, and not its size. The other quantities are unchecked. No measured shift was compared for Eu. No measured shift was compared for Pm.", "limits": "There is no silicon channel, gate metal or fixed charge, and the layer was put at the interface by hand. The potentials have no explicit long-range electrostatics. PET-MAD's energies favour large dipoles more than r²SCAN's do, so it probably exaggerates differences between layers. The slab's free faces can set its gap. The melt's height is fixed by an assumed volume for each oxide, which the added thickness mostly repeats.", "note": "This is one small glass. Its step scatters from glass to glass by 0.6 to 1.2 V, depending on the layer, so only the mean of many is a prediction. A state's shares are of its weight inside VASP's PAW spheres, and another division would give other shares.", "caution": "Some of these results are doubtful; see the notes after them.", "zero_of_the_shifts": "The blank only adds HfO₂ to HfO₂, which should shift nothing, yet its vacuum step lies 0.26 ± 0.05 V from that of the stack with no layer, for an unknown cause. So the zero of these shifts is unsure by about that much, and those from the blank were mostly more negative than the measured ones.", "threshold_shift_of_all_cells_V": {"mean": -0.5, "standard_error": 0.063, "cells": 128, "mean_from_the_stack_with_no_layer": -0.236}, "r2SCAN": {"vacuum_step_hafnia_less_silica_eV": -1.425, "slab_gap_eV": 4.145, "highest_filled_state_shares": {"Si": 0.0, "O": 0.91, "Hf": 0.06, "Pm": 0.03, "Eu": 0.0}, "lowest_empty_state_shares": {"Si": 0.0, "O": 0.14, "Hf": 0.85, "Pm": 0.0, "Eu": 0.0}, "threshold_shift_V": -0.441, "largest_force_left_eV_per_angstrom": 0.305, "dopants": {"Eu": {"effective_coordination_number": 5.07, "oxygen_bond_angstrom": 2.245, "share_of_its_oxygens_on_Si": 0.45, "share_of_its_oxygens_on_Hf": 0.55}, "Pm": {"effective_coordination_number": 5.61, "oxygen_bond_angstrom": 2.378, "share_of_its_oxygens_on_Si": 0.32, "share_of_its_oxygens_on_Hf": 0.64}}, "Si_O_Si_bridges": 45, "oxygens_on_one_Si": 7, "O_O_bonds": 0}, "structure_from_the_learned_potentials": {"cell_angstrom": [10.5, 10.5, 29.0], "elements": "Si O O O O Si O Si O O O O O O O O Si O O O O Si Si O Si Si Si Si O O O O O O O O O Si O O O Si Si O O O Si O Si Si Si Si O O Si O O O O O O O Si Si O O Si Si O Si O O O O O O O Hf O O O O O O Hf Hf Hf Hf Hf Hf Hf O O Hf Hf Hf Hf Hf Hf Hf Hf Hf Hf O O O O O Hf O O O Hf O O Hf O O O O O O O O O O O O O Hf O O Hf O O O O O Hf O O O O O O O Pm Pm O O O Pm Pm Eu Pm O O O Pm O O O Eu O", "tags": "00000110011001011111111110001000100000011011111001110100100101001111111022111212111212111222212111111221221221112122111222122212221122221112211211111111111111111111", "positions_angstrom": [[9.438, 1.567, 7.218], [3.667, 6.087, 7.378], [10.252, 8.343, 5.598], [7.912, 2.169, 7.371], [0.241, 3.894, 8.5], [1.184, 7.236, 10.979], [0.411, 1.1, 13.168], [0.986, 3.529, 7.126], [6.335, 0.138, 7.133], [6.776, 5.569, 11.438], [4.358, 2.196, 10.923], [3.45, 8.221, 8.901], [4.907, 9.695, 5.241], [1.061, 1.87, 10.84], [9.073, 8.654, 8.097], [0.487, 3.568, 13.216], [0.024, 5.002, 12.526], [6.331, 0.492, 11.397], [1.363, 6.088, 9.803], [4.409, 7.356, 13.988], [1.003, 6.323, 12.389], [6.369, 6.902, 10.633], [6.704, 0.365, 12.968], [9.661, 5.469, 13.812], [0.021, 5.179, 9.493], [6.342, 1.71, 7.488], [2.511, 9.424, 8.311], [1.383, 8.343, 5.801], [2.22, 8.306, 11.508], [2.467, 2.821, 7.249], [5.47, 8.047, 7.181], [5.261, 2.635, 6.672], [6.826, 3.023, 11.337], [9.355, 0.16, 6.438], [1.267, 4.969, 6.452], [10.402, 2.577, 6.362], [9.43, 6.233, 8.838], [3.481, 10.419, 5.653], [10.253, 1.352, 8.612], [1.676, 10.26, 9.403], [5.399, 6.551, 9.378], [2.72, 5.62, 6.131], [3.66, 3.163, 12.008], [9.979, 4.722, 11.003], [6.045, 1.801, 9.066], [5.661, 7.857, 11.729], [1.332, 2.401, 12.361], [7.583, 8.795, 5.853], [6.082, 9.27, 6.318], [5.918, 1.876, 10.645], [5.747, 7.97, 13.338], [9.109, 7.696, 9.4], [2.229, 6.995, 5.368], [9.929, 10.457, 10.984], [9.071, 9.065, 6.509], [2.196, 9.582, 5.083], [7.335, 8.361, 18.401], [1.453, 8.596, 7.407], [3.56, 4.339, 5.465], [7.66, 7.72, 10.106], [3.37, 10.364, 7.293], [10.248, 7.932, 10.542], [4.518, 7.212, 8.19], [3.714, 2.834, 6.152], [8.326, 0.134, 13.13], [6.215, 5.617, 17.949], [9.894, 10.416, 12.623], [6.438, 4.258, 12.34], [2.265, 3.792, 11.592], [0.456, 0.701, 9.927], [1.71, 2.473, 16.389], [3.457, 1.497, 5.222], [0.268, 9.914, 21.891], [3.772, 2.14, 22.099], [2.218, 7.066, 16.098], [8.967, 8.893, 16.226], [5.536, 8.794, 20.262], [7.271, 0.668, 23.48], [5.484, 3.455, 20.208], [7.267, 9.914, 21.892], [1.989, 0.93, 20.055], [5.537, 6.046, 20.275], [1.968, 3.863, 20.142], [5.519, 7.075, 23.91], [7.098, 4.808, 19.608], [3.77, 0.667, 23.478], [8.96, 2.123, 18.52], [7.433, 9.976, 19.767], [2.128, 7.703, 17.976], [2.019, 8.506, 22.375], [9.02, 3.259, 22.395], [9.018, 4.633, 23.864], [2.021, 1.818, 23.915], [9.304, 7.568, 18.05], [5.52, 8.505, 22.375], [0.319, 10.142, 19.795], [1.959, 2.352, 18.495], [5.351, 2.143, 18.376], [5.434, 7.434, 18.683], [3.921, 4.799, 19.838], [3.7, 10.19, 19.771], [7.269, 5.925, 23.49], [3.769, 5.925, 23.489], [2.005, 8.814, 20.194], [9.019, 7.074, 23.91], [5.518, 9.879, 23.842], [9.184, 8.745, 20.131], [2.017, 4.633, 23.864], [5.52, 3.257, 22.396], [5.441, 7.804, 16.651], [5.724, 1.261, 16.595], [0.265, 1.046, 18.192], [0.269, 5.924, 23.488], [10.315, 9.083, 13.497], [3.767, 4.665, 21.91], [0.27, 0.668, 23.478], [9.066, 0.814, 20.127], [5.593, 0.708, 19.716], [9.092, 2.425, 16.264], [0.268, 4.666, 21.909], [5.519, 4.633, 23.864], [7.27, 4.667, 21.909], [0.429, 8.947, 17.989], [0.27, 2.143, 22.1], [9.022, 9.878, 23.843], [2.018, 7.074, 23.908], [3.757, 3.497, 18.296], [3.77, 7.388, 22.093], [0.268, 7.388, 22.092], [9.02, 8.504, 22.375], [7.05, 7.452, 14.12], [8.924, 3.531, 20.201], [2.021, 3.257, 22.395], [9.02, 1.817, 23.917], [7.269, 7.388, 22.092], [7.271, 2.143, 22.101], [0.123, 3.636, 18.255], [3.8, 8.85, 18.297], [0.008, 4.901, 19.804], [5.522, 1.817, 23.917], [2.02, 9.88, 23.844], [3.549, 6.288, 18.516], [8.764, 5.99, 19.378], [3.765, 9.913, 21.89], [2.87, 2.082, 13.085], [5.84, 9.607, 13.633], [6.724, 9.586, 16.261], [3.655, 1.579, 15.39], [9.45, 6.269, 16.517], [3.524, 1.032, 18.09], [7.154, 4.25, 13.755], [2.282, 8.328, 13.824], [4.511, 5.837, 15.945], [6.923, 2.937, 15.449], [0.147, 0.238, 15.954], [2.188, 10.16, 15.243], [0.694, 6.476, 18.775], [4.789, 4.162, 12.592], [0.014, 4.194, 15.845], [6.231, 1.534, 13.94], [7.18, 3.178, 18.193], [4.877, 3.642, 15.671], [9.085, 7.404, 14.583], [7.803, 0.474, 18.022]]}, "structure_after_r2SCAN": {"cell_angstrom": [10.5, 10.5, 29.0], "elements": "Si O O O O Si O Si O O O O O O O O Si O O O O Si Si O Si Si Si Si O O O O O O O O O Si O O O Si Si O O O Si O Si Si Si Si O O Si O O O O O O O Si Si O O Si Si O Si O O O O O O O Hf O O O O O O Hf Hf Hf Hf Hf Hf Hf O O Hf Hf Hf Hf Hf Hf Hf Hf Hf Hf O O O O O Hf O O O Hf O O Hf O O O O O O O O O O O O O Hf O O Hf O O O O O Hf O O O O O O O Pm Pm O O O Pm Pm Eu Pm O O O Pm O O O Eu O", "tags": "00000110011001011111111110001000100000011011111001110100100101001111111022111212111212111222212111111221221221112122111222122212221122221112211211111111111111111111", "positions_angstrom": [[9.438, 1.567, 7.218], [3.667, 6.087, 7.378], [10.252, 8.343, 5.598], [7.912, 2.169, 7.371], [0.241, 3.894, 8.5], [1.148, 7.26, 10.989], [0.139, 1.223, 13.103], [0.986, 3.529, 7.126], [6.335, 0.138, 7.133], [6.74, 5.614, 11.374], [4.219, 2.216, 10.871], [3.45, 8.221, 8.901], [4.907, 9.695, 5.241], [1.026, 1.843, 10.839], [9.073, 8.654, 8.097], [0.397, 3.665, 13.205], [-0.121, 5.051, 12.454], [6.228, 0.496, 11.223], [1.342, 6.104, 9.822], [4.162, 7.334, 13.781], [0.856, 6.379, 12.402], [6.338, 6.934, 10.564], [6.588, 0.294, 12.778], [9.364, 5.466, 13.624], [0.018, 5.184, 9.474], [6.342, 1.71, 7.488], [2.511, 9.424, 8.311], [1.383, 8.343, 5.801], [2.176, 8.328, 11.514], [2.467, 2.821, 7.249], [5.47, 8.047, 7.181], [5.261, 2.635, 6.672], [6.666, 3.071, 11.337], [9.355, 0.16, 6.438], [1.267, 4.969, 6.452], [10.402, 2.577, 6.362], [9.43, 6.233, 8.838], [3.481, 10.419, 5.653], [10.253, 1.352, 8.612], [1.685, 10.262, 9.402], [5.422, 6.503, 9.308], [2.72, 5.62, 6.131], [3.489, 3.226, 11.894], [9.912, 4.703, 10.94], [5.978, 1.89, 9.03], [5.538, 7.891, 11.578], [1.182, 2.475, 12.327], [7.583, 8.795, 5.853], [6.082, 9.27, 6.318], [5.789, 1.93, 10.595], [5.503, 7.989, 13.19], [9.095, 7.697, 9.39], [2.229, 6.995, 5.368], [9.862, 10.46, 10.884], [9.071, 9.065, 6.509], [2.196, 9.582, 5.083], [6.982, 8.71, 18.005], [1.453, 8.596, 7.407], [3.56, 4.339, 5.465], [7.645, 7.75, 10.089], [3.37, 10.364, 7.293], [10.213, 7.949, 10.541], [4.518, 7.212, 8.19], [3.714, 2.834, 6.152], [8.184, -0.094, 12.941], [5.844, 5.914, 17.538], [9.784, 10.434, 12.504], [6.249, 4.355, 12.262], [2.088, 3.852, 11.5], [0.453, 0.692, 9.899], [1.453, 2.784, 16.049], [3.457, 1.497, 5.222], [-0.08, 10.333, 21.439], [3.424, 2.559, 21.647], [1.976, 7.206, 15.768], [8.682, 9.15, 15.892], [5.173, 9.213, 19.834], [6.923, 1.087, 23.027], [5.13, 3.845, 19.742], [6.919, 10.333, 21.44], [1.686, 1.306, 19.671], [5.238, 6.428, 19.841], [1.607, 4.25, 19.774], [5.171, 7.494, 23.458], [6.779, 5.149, 19.184], [3.422, 1.086, 23.026], [8.678, 2.442, 18.141], [7.082, 10.398, 19.294], [1.826, 8.058, 17.572], [1.671, 8.924, 21.923], [8.672, 3.678, 21.943], [8.67, 5.052, 23.412], [1.672, 2.237, 23.463], [9.008, 7.937, 17.683], [5.172, 8.924, 21.923], [0.023, 10.486, 19.384], [1.608, 2.736, 18.159], [4.945, 2.642, 17.828], [5.094, 7.826, 18.293], [3.585, 5.206, 19.439], [3.438, 10.612, 19.333], [6.92, 6.344, 23.037], [3.421, 6.344, 23.037], [1.673, 9.202, 19.774], [8.67, 7.493, 23.458], [5.17, 10.298, 23.39], [8.874, 9.126, 19.67], [1.669, 5.052, 23.412], [5.172, 3.676, 21.944], [5.061, 8.087, 16.284], [5.348, 1.262, 16.306], [-0.023, 1.38, 17.837], [-0.079, 6.343, 23.036], [10.332, 9.174, 13.378], [3.419, 5.084, 21.458], [-0.078, 1.087, 23.026], [8.71, 1.188, 19.733], [5.316, 1.11, 19.165], [8.949, 2.625, 15.937], [-0.08, 5.085, 21.456], [5.171, 5.052, 23.411], [6.922, 5.086, 21.457], [0.15, 9.308, 17.558], [-0.078, 2.562, 21.647], [8.674, 10.296, 23.391], [1.67, 7.493, 23.456], [3.305, 3.938, 17.942], [3.421, 7.807, 21.641], [-0.08, 7.807, 21.639], [8.672, 8.923, 21.923], [6.8, 7.513, 13.99], [8.589, 3.919, 19.785], [1.673, 3.676, 21.943], [8.672, 2.236, 23.465], [6.921, 7.807, 21.64], [6.923, 2.562, 21.648], [-0.183, 3.982, 17.885], [3.453, 9.238, 17.902], [-0.33, 5.292, 19.39], [5.174, 2.236, 23.465], [1.672, 10.299, 23.391], [3.246, 6.683, 18.127], [8.419, 6.346, 18.947], [3.416, 10.332, 21.438], [2.725, 2.17, 13.028], [5.583, 9.644, 13.446], [6.456, 9.794, 15.909], [3.286, 1.626, 15.285], [9.303, 6.547, 16.248], [3.178, 1.463, 17.706], [6.821, 4.439, 13.731], [2.139, 8.459, 13.794], [4.286, 6.007, 15.775], [6.76, 2.965, 15.292], [-0.175, 0.441, 15.719], [1.932, 10.293, 15.163], [0.405, 6.897, 18.483], [4.591, 4.274, 12.431], [-0.208, 4.374, 15.561], [6.285, 1.497, 13.757], [6.9, 3.462, 17.784], [4.692, 3.677, 15.825], [8.906, 7.55, 14.271], [7.636, 0.759, 17.531]]}, "notes_on_the_results": {"known_limit": "Where our DFT code holds a lanthanide's 4f shell in the core, it uses pslibrary's PAW files with an added f projector. That projector was set by agreement with VASP, so a repeat in VASP isn't wholly independent. "}, "run_times": ["melt and quench of 2 cells with the learned potential PET-MAD, 64 runs (164 atoms): 1,916 to 7,999 s each on 4 vCPUs (AMD EPYC, Intel Xeon).", "r²SCAN relaxation in VASP, 128 runs (164 atoms): 861 to 7,116 s each on 16 vCPUs (AMD EPYC, Intel Xeon).", "HSE06 single point in VASP, 4 runs (164 atoms): 1,146 to 2,007 s each on 16 vCPUs (AMD EPYC)."]}